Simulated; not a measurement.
{"formula": "BaAl4O7", "space_group": "Pnma", "property": "point defect", "of": {"defect": "C on O's site", "site": ["O", "8d", 0.1899, 0.5312, 0.1453]}, "method": {"name": "HSE06 supercell at one k-point, with the atoms held where r²SCAN left them after a search in PBEsol, and corrected for its size", "program": "VASP 6.6.1, with our DFT code for the band gap and the permittivities, and pydefect 0.10.1 for the correction", "known_error": "Only two deep acceptors' levels were checked, which were 0.06 and 0.13 eV deeper than measured."}, "notes": ["The remaining notes are on the crystal's structure and ground state.", "The gap in r²SCAN is typically 20 to 30% too narrow, by our tests."], "caution": "Some of these results are doubtful; see the notes after them.", "values": {"host_band_gap_eV": 6.03, "stable_charges": null, "transition_levels": [{"charges": "+4/+2", "above_valence_band_eV": 2.88, "below_conduction_band_eV": 3.15}, {"charges": "+2/-1", "above_valence_band_eV": null, "below_conduction_band_eV": null}, {"charges": "-1/-2", "above_valence_band_eV": 4.12, "below_conduction_band_eV": 1.91}]}, "structure": {"cell": {"a": 10.264, "b": 12.891, "c": 4.898}, "sites": [["Ba", "4c", 0.1664, 0.25, 0.2266], ["Al", "8d", 0.0922, 0.6319, 0.2937], ["Al", "8d", 0.1569, 0.0016, 0.7997], ["O", "4c", 0.3384, 0.25, 0.7082], ["O", "8d", 0.0693, 0.1162, 0.8024], ["O", "8d", 0.1097, 0.6134, 0.6454], ["O", "8d", 0.1899, 0.5312, 0.1453]], "relaxed_in": "r²SCAN", "starting_structure": "a calculated one from the Materials Project"}, "ground_state": {"method": "r²SCAN", "program": "our DFT code", "energy_above_hull_meV_per_atom": 40, "magnetic_order": "none"}, "notes_on_the_results": {"notes": ["Charges from +4 to −2 were calculated, in a supercell of 96 atoms whose images lie 9.8 Å apart. There, at one mean-value k-point, away from Γ, VASP relaxed 24 defect structures with PBEsol, and then, with r²SCAN, the best at each charge that the defect held. A relaxation stops, often at its first step in the second functional, once it is predicted to gain under 4 meV more in the first or 8 meV in the second, and that gain is counted. One that runs out of steps may have up to 50 meV left. The size correction (after Kumagai and Oba) uses a static permittivity of 8.6 to 16.8 by axis. Of three sites it is on the one that is lowest at a charge of −2, by 0.87 and 1.64 eV in PBEsol. Its other charges were started only there, and on another site its levels may differ. Of the four sites that O has, only three were calculated.", "VASP then ran HSE06 on seven of the defect's structures and on the perfect cell, with the atoms held. Those are the states that were stable in r²SCAN or might become so, and the hybrid hasn't tested any other charge. The valence-band top is the perfect cell's highest level, moved by r²SCAN's step from its k-point to the true top, and the gap of 6.0 eV is HSE06's by our DFT code.", "The study in r²SCAN has these doubts. The closed shell at a charge of 0 came out unstable beside a stable open one, from whose structure it wasn't started. So a lower form or spin of it may have been missed, and its energy and levels aren't settled. That charge may be the lowest in mid-gap, so the energy there isn't settled. The hybrid ran only on its structures, so a level beside a charge of 0 isn't settled here either.", "As the Fermi level rises through the gap, the defect's charge seems to go from +4 to +2, then −1, then −2. (+4/+2) lies 2.88 eV above the valence-band top and 3.15 eV below the conduction-band bottom. It takes more than one electron at once, but there the charge +3 lies 0.05 eV higher, so near that a negative U isn't shown. (+2/−1) isn't settled, and came out 2.96 eV above the valence-band top and 3.07 eV below the conduction-band bottom. It takes more than one electron at once (negative U), and there the charge +1 lies 0.33 eV higher and 0 lies 0.54 eV higher. (−1/−2) lies 4.12 eV above the valence-band top and 1.91 eV below the conduction-band bottom.", "Counting from the valence-band top, the study from r²SCAN's energies, in the same gap, has (+4/−1) at 2.83 eV; (−1/−2) at 4.22 eV. Not all of that study's levels are settled.", "At a charge of −2, it has 3 Al at 1.90 Å, where O had 3 Al at 1.79 Å, and lies 0.6 Å off the site. At a charge of −1, with one unpaired electron and 77% of the atoms' spin on one C, it has 3 Al at 1.91 Å, where O had 3 Al at 1.79 Å, and lies 0.4 Å off the site. At a charge of +2, it has 2 O at 1.48 to 1.55 Å and 1 Al at 1.92 Å, where O had 3 Al at 1.79 Å (of which 2 Al are now 2.06 to 2.51 Å away), and lies 1.1 Å off the site, and 2 O atoms have moved 1.3 to 1.5 Å towards the defect's site. At a charge of +4, it has 2 O at 1.28 to 1.36 Å, where O had 3 Al at 1.79 Å (of which 3 Al are now 2.10 to 2.72 Å away), and lies 0.8 Å off the site, and one O atom has moved 1.7 Å towards the defect's site.", "At a charge of +4 and +2 at least one starting structure didn't settle, or rearranged the whole cell, and is left out.", "No charge more positive than +4 was calculated, though it may reach one, so a level may be missing. Only the nearest neighbours are listed, so longer bonds may be left out.", "HSE06 often makes so wide a gap too narrow, by a few tenths of an eV or, in the widest, by over 2 eV, so levels may lie further from one edge or both than is given, and one just inside the true gap may be missed.", "The remaining notes are on the crystal's structure and ground state.", "The crystal's relaxation began in space group Pmc2_1 with 48 atoms in the primitive cell, and ended within 0.03 Å of the higher symmetry of space group Pnma.", "Another structure of this formula, one built by analogy with a form of SrAl₄O₇, in space group C2/c, lies 24 meV per atom below the crystal."]}, "run_times": {"this_property": ["Our DFT code, r²SCAN single point (48 atoms, 16 k-points): 42 s on 4 vCPUs (Intel Xeon).", "Our DFT code, r²SCAN single point (48 atoms, 72 k-points): 41 s on 16 vCPUs (Intel Xeon).", "Our DFT code, HSE06 single point with band energies (48 atoms, 8 k-points, bands at 1 k-point): 91 s on 32 vCPUs (AMD EPYC).", "Our DFT code, r²SCAN single point with band energies (48 atoms, 32 k-points, bands at 4 k-points): 15 s on 16 vCPUs (AMD EPYC).", "Our DFT code, r²SCAN DFPT Γ-point phonons, permittivity and Born charges with their ground state (48 atoms, 16 k-points, further k-points of its own for the field's response): 4.8 min on 16 vCPUs (Intel Xeon).", "pydefect, finite-size charge corrections, 33 runs: 2 to 3 s each on 4 vCPUs, summing to 77 s.", "Its runs, timed or not, include those on the perfect crystal, and the semilocal search for the defect's structures."]}}